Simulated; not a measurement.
{"formula": "MnO(OH)", "space_group": "P2_1/c", "property": "altermagnetism and spin splitting", "method": {"name": "r²SCAN+U (U = 1.7 eV on Mn)", "program": "dft", "known_error": "Its classing of a given order agreed with a second analysis for all 137 antiferromagnets in our tests, so it is as sure as the calculated order and structure."}, "notes": ["These values belong to the calculated collinear order, which may well not be the real one, and another order would have others.", "The remaining notes are on the crystal's structure and ground state.", "In our tests on oxides, the gap in r²SCAN with a U missed measured ones by 0.5 eV on average, and was about as often too wide as too narrow.", "r²SCAN+U can choose the wrong magnetic order, or give one to a crystal that really has none."], "caution": "The crystal's structure or ground state is in some doubt; see the notes after the results.", "structure": {"cell": {"a": 5.308, "b": 5.3, "c": 5.315, "beta": 114.16}, "sites": [["Mn", "4e", 0.2362, 0.012, 0.2463], ["O", "4e", 0.1252, 0.1253, 0.8798], ["O", "4e", 0.3746, 0.6228, 0.1285], ["H", "4e", 0.2816, 0.5253, 0.2307]], "relaxed_in": "r²SCAN+U (U = 1.7 eV on Mn)", "starting_structure": "a measured one from the Crystallography Open Database"}, "values": {"is_altermagnet": false, "largest_spin_moment_within_a_sphere_μB": 3.33, "best_other_order_less_best_altermagnet_meV_per_magnetic_atom": -43}, "ground_state": {"method": "r²SCAN+U", "program": "dft", "energy_above_hull_meV_per_atom": 0, "magnetic_order": "antiferromagnetic"}, "notes_on_the_results": {"notes": ["In the calculated order, spins are opposed in all of the Mn–Mn pairs at 2.79 Å and in all at 2.99 Å. The real crystal's pattern can be another.", "It isn't an altermagnet, since a translation takes one spin's atoms to the other's, which makes the two spins' bands the same at every k-point. Of the orders that were searched, the best altermagnet lies 43 meV per Mn higher. That compares the best order of each sort on the structure and k-points of the search's rougher runs, and so leaves out what each gains by relaxing.", "The remaining notes are on the crystal's structure and ground state.", "In its magnetic order, a distortion shifts atoms by up to 0.02 Å, which is averaged out in the structure that is given."]}}